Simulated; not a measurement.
{"title": "Further dissociation, on bare TiN(100): first HfCl₄ dissociates at its bond to Cl; and in this step the fragment gives Cl to the face", "sort": "further dissociation", "process": "Steps of this sort occur in chemical vapour and atomic layer deposition. These molecules and this surface are one of many combinations that were calculated for comparison, and need not be a working process.", "equation": "HfCl₃* → HfCl₂* + Cl*", "notation": "A star marks what is bound to the surface.", "surface": "bare TiN(100), carrying the product of HfCl₄ → HfCl₃* + Cl*. Its Hf atom is bonded to one N of the face's own", "molecules": ["HfCl₄, hafnium tetrachloride"], "series": [{"series": "on several surfaces: first HfCl₄ dissociates at its bond to Cl; and in this step the fragment gives Cl to the face", "what_changes": "the surface", "here": "bare TiN(100)"}, {"series": "on bare TiN(100): first MCl₄ dissociates at its bond to Cl; and in this step the fragment gives Cl to the face", "what_changes": "the central atom M", "here": "Hf"}, {"series": "on bare TiN(100): first HfL₄ dissociates at its bond to L; and in this step the fragment gives L to the face", "what_changes": "the ligand L", "here": "Cl"}, {"series": "on bare TiN(100): HfCl₄ loses one Cl after another, the first as it arrives from the gas", "what_changes": "the number of ligands already lost", "here": 1}], "method": {"slab": "The slab was cut from the bulk crystal, with 4 atomic layers. The lowest 2 are held at the bulk's places. The cell has r²SCAN+rVV10's own lattice constants. For this record DFT relaxed all but the 52 held atoms of the slab's 109 (HfTi₅₂N₅₂Cl₄), in a periodic cell of 10.77 by 10.77 Å at 90° (1.16 nm²) that is 22.5 Å high.", "dft": "Plane-wave PAW DFT in our DFT code, with a cutoff of 510 eV (around which the plane waves fade out), a 3×3 mesh of k-points centred on Γ, Gaussian smearing of 0.2 eV and a dipole correction. Structures were converged on r²SCAN+rVV10's own forces, to 0.03 eV/Å unless a doubt says otherwise, by our optimiser, in which a learned potential only chooses the next point. Each energy is then a single point with a search for lower electronic states, magnetic ones included. The values in rev-vdW-DF2 and RPBE are such single points on r²SCAN+rVV10's structures, and not those methods' own minima or saddles. RPBE has no dispersion term, so can put a state that dispersion binds, as it does a large adsorbed molecule, far too high.", "search": "Paths were searched with the potential PET-MAD (PET-MAD-S 1.6, learned from r²SCAN without spin), with D3(BJ) added. From 9 choices of reacting atoms it relaxed 197 poses with the bonds half made, tried to climb from 24 of them to saddles, and drove the bonds from 20 other starts, and found 38 paths, repeats included. The choices were of these sorts: towards a Ti atom bonded to one Cl and five N; towards a Ti atom bonded to five N. A second learned potential made 148 further searches for saddles. 5 of the lowest paths were then tried in DFT. The record gives one that runs downhill from the gas if there is one, and otherwise the lowest, preferring those without side reactions. Each saddle has a negative curvature in DFT, and was followed down on both sides. A lower path, or another reaction altogether, may exist.", "zero_point_terms": "They are harmonic, from the vibrations of 11 atoms at and around the reacting bonds, with all the others held. Each is for r²SCAN+rVV10's own states, and needn't suit a method whose value is between others.", "warnings": "The optimiser's points go through the program's interface for dynamics, which can warn of a trajectory's energy whenever the search jumps to an unrelated structure. A real change of electronic state at a given structure shows against its single point, and is then listed as a doubt."}, "known_errors": ["This sort of step hasn't been checked against measurements. Where 17 of our saddles' energies from the gas were set against experiments, mostly for small molecules on silicon and metals, r²SCAN+rVV10 was off by 0.38 eV on average (70% of their mean size), and too low in 16. On the same structures the error was 0.30 eV (55%) in rev-vdW-DF2, 0.28 eV (51%) in RPBE.", "In 97 random steps of this kind, searched with one potential, a second search with twice the tries found a path more than 0.1 eV lower, or one with no barrier, in 16, where barriers averaged 0.9 eV. Three slower ones hadn't ended, and neither search can find a mechanism that wasn't among its routes.", "On our structures, mostly of non-metals, VASP's single points repeated 133 of r²SCAN+rVV10's barriers to 0.008 eV on average (1% of their mean size), and 159 reaction energies to 0.012 eV (1%). A finer k-mesh moved such values by under 0.01 eV on average (under 1%), and by 0.17 eV at most.", "Reactions weren't tested so.", "Energies are electronic ones, extrapolated to no smearing, with no zero-point, thermal or entropy terms and no spin–orbit coupling. They hold for this slab and coverage, and the slab's size wasn't varied for this case."], "doubts": ["Some of these results are doubtful; see the notes after them."], "reacting_bonds": {"site_and_mechanism": "towards a Ti atom bonded to five N", "bonds_to_break": ["Hf105–Cl108"], "pairs_that_the_search_drew_together": ["Cl108–Ti81"]}, "outcome": "One saddle was found on the path.", "values": [{"quantity": "barrier", "definition": "The energy of the saddle less that of the surface before the step.", "eV": {"r²SCAN+rVV10": 1.06, "rev-vdW-DF2": 1.1, "RPBE": 1.18}, "agreement": "The slab's 2 methods with dispersion span 0.04 eV, or 4% of r²SCAN+rVV10's value.", "zero_point_term_to_add_eV": {"r²SCAN+rVV10": -0.01}}, {"quantity": "reverse barrier", "definition": "The energy of the saddle less that of the path's end.", "eV": {"r²SCAN+rVV10": 0.17, "rev-vdW-DF2": 0.14, "RPBE": 0.16}, "agreement": "The slab's 2 methods with dispersion span 0.03 eV, or 18% of r²SCAN+rVV10's value.", "zero_point_term_to_add_eV": {"r²SCAN+rVV10": 0.0}}, {"quantity": "reaction energy", "definition": "The energy of the path's end less that of the surface before the step. It's negative where the step releases energy. The product is the minimum in which this path ends, and may not be the lowest.", "eV": {"r²SCAN+rVV10": 0.89, "rev-vdW-DF2": 0.96, "RPBE": 1.02}, "agreement": "The slab's 2 methods with dispersion agree on the sign, and span 0.07 eV, or 8% of r²SCAN+rVV10's value. RPBE, without dispersion, has the same sign as r²SCAN+rVV10.", "zero_point_term_to_add_eV": {"r²SCAN+rVV10": -0.01}}, {"quantity": "reaction energy to the lowest product found", "definition": "The same equation's energy, to the lowest product of a separate search over sites and conformers, which a learned potential proposed and DFT relaxed. No path to that product was calculated. This case's series take this value. Its route or site, before it relaxed: towards a Ti atom bonded to five N. In it Ti79 is bonded to N104, N101, N92, N102, N66 and Cl108; Hf105 is bonded to N93, Cl106 and Cl109; Cl108 is bonded to Ti79.", "eV": {"r²SCAN+rVV10": 0.72, "rev-vdW-DF2": 0.8, "RPBE": 0.77}, "agreement": "The slab's 2 methods with dispersion agree on the sign, and span 0.08 eV, or 11% of r²SCAN+rVV10's value. RPBE, without dispersion, has the same sign as r²SCAN+rVV10."}], "rate_constants": {"about": "log₁₀ of rates in s⁻¹ over one saddle at one site, by harmonic transition-state theory. Each takes its method's energies, and r²SCAN+rVV10's quantum vibrations of the atoms that the zero-point terms cover, with those under 50 cm⁻¹ raised to that. The spread is that of the methods with dispersion. It isn't the whole error, since tunnelling, other paths, anharmonic motion and the other atoms' entropy are left out. None is given where a barrier is too low for the theory, or from a molecule that the method binds by under 3kT. They haven't been checked against measurements, and aren't rates of growth or etching.", "tables": [{"of": "From the surface before the step over the saddle.", "rates": [{"celsius": 100, "log10_per_second": {"r²SCAN+rVV10": -2.0, "rev-vdW-DF2": -2.5, "RPBE": -3.6}, "spread_in_decades": 0.5}, {"celsius": 200, "log10_per_second": {"r²SCAN+rVV10": 1.0, "rev-vdW-DF2": 0.6, "RPBE": -0.2}, "spread_in_decades": 0.4}, {"celsius": 300, "log10_per_second": {"r²SCAN+rVV10": 3.0, "rev-vdW-DF2": 2.7, "RPBE": 2.0}, "spread_in_decades": 0.3}, {"celsius": 400, "log10_per_second": {"r²SCAN+rVV10": 4.4, "rev-vdW-DF2": 4.1, "RPBE": 3.5}, "spread_in_decades": 0.3}]}, {"of": "Backwards from the path's end over the saddle.", "rates": [{"celsius": 100, "log10_per_second": {"r²SCAN+rVV10": 10.0, "rev-vdW-DF2": 10.5, "RPBE": 10.1}, "spread_in_decades": 0.5}, {"celsius": 200, "log10_per_second": {"r²SCAN+rVV10": 10.5, "rev-vdW-DF2": 10.9, "RPBE": 10.6}, "spread_in_decades": 0.4}, {"celsius": 300, "log10_per_second": {"r²SCAN+rVV10": 10.8, "rev-vdW-DF2": 11.1, "RPBE": 10.9}, "spread_in_decades": 0.3}, {"celsius": 400, "log10_per_second": {"r²SCAN+rVV10": 11.1, "rev-vdW-DF2": 11.3, "RPBE": 11.1}, "spread_in_decades": 0.2}]}]}, "notes": ["rev-vdW-DF2's values are less sure, since the program warned of the surface before the step (density in vacuum).", "RPBE's values are less sure, since the program warned of the surface before the step (density in vacuum)."], "states": {"about": "All of these are r²SCAN+rVV10's, unless a key names another method. An atom's number is its place in the cell, and a bonded neighbour is any atom within about 1.3 times the sum of the covalent radii, which at a saddle can be a mere contact. Energies count from the surface before the step, with any arriving gas far away. An imaginary wavenumber is from DFT's curvature along a direction that the optimiser's model gave, so its size is a lower limit. A d band's centre is taken from 10 eV below the Fermi level to 5 eV above. The dipole is the whole cell's, and is positive where its positive end is on top.", "in_order": [{"state": "the surface before the step", "is": "a minimum", "energy_eV": 0.0, "lengths_Å": {"Hf105–Cl108": 2.39, "Cl108–Ti81": 4.04}, "bonded_neighbours_Å": {"Ti81": "N68 2.00, N98 2.01, N103 2.11, N102 2.14, N94 2.24", "Hf105": "N94 2.02, Cl106 2.36, Cl109 2.38, Cl108 2.39", "Cl108": "Hf105 2.39, Ti80 2.81"}, "bader_charges_e": {"Ti81": 1.78, "Hf105": 2.1, "Cl108": -0.7}, "work_function_eV": 3.77, "d_band_centres_from_the_fermi_level_eV": {"Ti81": 0.63, "Hf105": 0.26}, "dipole_e_Å": -0.8}, {"state": "the path's start", "is": "a minimum", "energy_eV": 0.01, "lengths_Å": {"Hf105–Cl108": 2.37, "Cl108–Ti81": 3.86}, "other_bonds_since_the_reactants": "Ti84–Cl106, Ti86–Cl109 and N93–Hf105 formed, and Ti82–Cl109, Ti86–Cl106 and N94–Hf105 parted"}, {"state": "the saddle", "is": "a saddle", "energy_eV": 1.06, "lengths_Å": {"Hf105–Cl108": 3.53, "Cl108–Ti81": 2.67}, "imaginary_wavenumber_per_cm": 76, "bonded_neighbours_Å": {"Ti81": "N98 2.09, N68 2.09, N103 2.12, N94 2.14, N102 2.15, Cl108 2.67", "Hf105": "N93 1.98, Cl109 2.40, Cl106 2.40", "Cl108": "Ti80 2.66, Ti81 2.67"}, "bader_charges_e": {"Ti81": 1.91, "Hf105": 1.57, "Cl108": -0.72}, "work_function_eV": 4.32, "dipole_e_Å": -1.16, "other_bonds_since_the_reactants": "Ti84–Cl106, Ti86–Cl109 and N93–Hf105 formed, and Ti82–Cl109, Ti86–Cl106 and N94–Hf105 parted"}, {"state": "the path's end", "is": "a minimum", "energy_eV": 0.89, "lengths_Å": {"Hf105–Cl108": 4.5, "Cl108–Ti81": 2.3}, "bonded_neighbours_Å": {"Ti81": "N98 2.09, N103 2.10, N94 2.14, N102 2.17, N68 2.23, Cl108 2.30", "Hf105": "N93 1.99, Cl109 2.39, Cl106 2.40", "Cl108": "Ti81 2.30"}, "bader_charges_e": {"Ti81": 1.97, "Hf105": 1.45, "Cl108": -0.65}, "work_function_eV": 4.37, "dipole_e_Å": -1.19, "other_bonds_since_the_reactants": "Ti84–Cl106, Ti86–Cl109 and N93–Hf105 formed, and Ti80–Cl108, Ti82–Cl109, Ti86–Cl106 and N94–Hf105 parted"}]}, "structures": {"about": "Positions in Å of the reacting groups and the atoms that hold them, with the vacuum along +z. The slab is periodic in its plane, so two bonded atoms may be printed a cell apart. The minima and saddles are r²SCAN+rVV10's.", "the path's start": "N68 8.29 1.66 10.24; Ti80 10.65 -0.02 12.33; Ti81 8.25 1.68 12.23; N93 12.83 0.41 12.52; N94 10.34 2.09 12.37; N98 6.22 1.23 12.34; N102 8.65 -0.43 12.34; N103 7.88 3.74 12.34; Hf105 12.61 0.39 14.52; Cl106 13.65 -1.69 15.08; Cl108 10.33 -0.09 14.96; Cl109 12.71 2.71 15.04", "the saddle": "N68 8.29 1.65 10.28; Ti80 10.63 0.02 12.42; Ti81 8.29 1.65 12.37; N93 12.83 0.42 12.44; N94 10.37 2.12 12.26; N98 6.24 1.23 12.38; N102 8.65 -0.47 12.26; N103 7.89 3.73 12.35; Hf105 12.92 0.46 14.42; Cl106 13.30 -1.84 14.99; Cl108 9.41 0.80 14.65; Cl109 12.49 2.77 14.94", "the path's end": "N68 8.28 1.66 10.27; Ti80 10.67 0.00 12.33; Ti81 8.26 1.68 12.50; N93 12.84 0.41 12.42; N94 10.35 2.09 12.30; N98 6.22 1.24 12.36; N102 8.69 -0.45 12.33; N103 7.87 3.74 12.34; Hf105 12.86 0.43 14.41; Cl106 13.29 -1.86 14.98; Cl108 8.51 1.52 14.79; Cl109 12.40 2.71 14.95"}, "notes_on_the_results": {"doubts": ["Another proposed path, which might be lower, came to nothing in DFT. It reacted in another way first. ", "The program warned of the electronic state or energy of the surface before the step (density in vacuum)."]}, "run_times": ["search for the lowest product with the learned potential PET-MAD and D3(BJ), 2 runs (109 atoms): 290 to 404 s each on 16 vCPUs (AMD EPYC, Intel Xeon).", "first guesses at the step's saddles with the learned potential PET-MAD and D3(BJ), 2 runs (109 atoms): 249 to 353 s each on 16 vCPUs (AMD EPYC).", "relaxations with a learned potential, and not DFT, 2 runs (109 atoms): 20 to 31 s each on one shared H100.", "checks of the proposed structures with the learned potential PET-MAD and D3(BJ), 3 runs (109 atoms): 16 to 180 s each on 8 vCPUs (AMD EPYC, Intel Xeon).", "r²SCAN+rVV10 relaxation in our DFT code, with the learned potential PET-MAD choosing the steps, 9 runs (104 to 109 atoms): 126 to 424 s each on 16 vCPUs (AMD EPYC).", "r²SCAN+rVV10 single point in our DFT code, with a search for lower electronic states, 12 runs (104 to 109 atoms): 502 to 1,498 s each on 16 vCPUs (AMD EPYC, Intel Xeon, Intel Xeon 6975P-C).", "r²SCAN+rVV10 relaxation of a molecule in our DFT code, with the learned potential PET-MAD choosing the steps (5 atoms): 16 s on 8 vCPUs (AMD EPYC).", "r²SCAN+rVV10 single point of a molecule in our DFT code, with a search for lower electronic states (5 atoms): 28 s on 8 vCPUs (AMD EPYC).", "search for the step's paths with the learned potential PET-MAD and D3(BJ) (109 atoms): 2,956 s on 16 vCPUs (AMD EPYC).", "searches for saddles and their ends with a learned potential, and not DFT, 3 runs (109 atoms): 13 to 151 s each on one shared H100.", "turning groups about their bonds, with no energies: 1 s on 4 vCPUs (AMD EPYC).", "r²SCAN+rVV10 search for saddles and their ends in our DFT code, with the learned potential PET-MAD choosing the steps (109 atoms): 2,504 s on 16 vCPUs (AMD EPYC).", "rev-vdW-DF2 single point in our DFT code, with a search for lower electronic states, 2 runs (109 atoms): 310 to 558 s each on 16 vCPUs (AMD EPYC, Intel Xeon 6975P-C).", "RPBE single point in our DFT code, with a search for lower electronic states, 2 runs (109 atoms): 286 to 514 s each on 16 vCPUs (AMD EPYC).", "rev-vdW-DF2 single points on 2 structures in our DFT code, with a search for lower electronic states (109 atoms): 920 s on 16 vCPUs (Intel Xeon).", "RPBE single points on 2 structures in our DFT code, with a search for lower electronic states (109 atoms): 1,235 s on 16 vCPUs (Intel Xeon 6975P-C).", "r²SCAN+rVV10 force constants by finite differences in our DFT code, 3 runs (109 atoms): 2,917 to 5,076 s each on 16 vCPUs (AMD EPYC 9755, Intel Xeon)."]}